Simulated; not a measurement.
{"material": "Pt(001) on SrHfO₃(001) (orthorhombic perovskite structure)", "family": "metal films on oxides and halides", "design": {"metal": "Pt(001)", "substrate": "SrHfO3(001)"}, "interface": "Pt(001) on SrHfO₃(001) (orthorhombic perovskite structure)", "metal_structure": "fcc", "model": "A clean film on a clean face, at 0 K. It is strained to a common cell with at least six of its atoms to a layer, and never to a smaller one or a multiple of that, even where the two lattices match, so it usually meets the face at many different sites. The work of adhesion is the work to part them, or twice the metal's surface energy if that is less. The contact angle follows from it by the Young–Dupré equation.", "method": "r²SCAN+rVV10 with PAW at 450 eV, in the DFT code. The learned potential PET-MAD searched for the face's reconstruction and the film's placing, and DFT relaxed the lowest that it found, with the ceramic's lower half held and the film's outer layers rigid. There is no dipole correction. Each material's crystal and surface energy, and an insulator's band edges, were calculated once beforehand, and aren't among this design's timed runs.", "check_against_measurements": {"summary": "The work of adhesion was compared with published wetting, mostly read at second hand (Harding 1970, Ogino 1973, Li 1992, Gladkikh 2015, and others). Nearly all is of liquid drops, whose works were divided by 0.78, the median ratio of the liquids' measured tensions to the calculated surface energies. On 46 pairs, changes were 0.73 J/m² off, against 0.84 for predicting none, but changes of substrate alone were no better than predicting none, and Fe, Co and Ni on silica came out about 1 J/m² too low. So the least change is supported only for a change of metal. A single contact angle, fitted to all pairs, does better, at 0.60. Pairs that reacted in the laboratory were left out, though some are allowed here, such as Ti on MgO. The angle was not scored, and the height and the barrier are unchecked. Three pairs that were found later, on Y₂O₃ and BaTiO₃, were missed by 0.4 to 0.6 J/m², and leave those figures nearly as they are. Only 16 of the listed crystals were compared, so the rest are unchecked, as are films of Sb, Bi and compounds.", "properties": {"work of adhesion": {"bar": "missed, with an error in a change of 0.73 J/m² where at most 0.45 was allowed, and 73% of signs right where 80% were needed", "least_change_taken_as_resolved": "0.8 J/m²"}}, "failed": {"a work of adhesion's change between two substrates": "an error in a change of 0.68 J/m², against a bar of 0.45 and 0.60 for predicting no change"}}, "work_of_adhesion_J_per_m2": 1.68, "work_to_part_J_per_m2": 1.68, "work_to_part_before_sides_relax_J_per_m2": 2.23, "work_to_part_by_PET_MAD_J_per_m2": 1.17, "given_back_as_sides_relax_J_per_m2": {"film": 0.14, "ceramic": 0.41}, "contact_angle_degrees": 109, "metal_surface_energy_J_per_m2": 2.5, "ceramic_surface_energy_mean_of_both_faces_J_per_m2": 1.63, "first_layer_above_highest_ceramic_atom_angstrom": 1.95, "first_layer_to_nearest_ceramic_atom": {"Pt–O": {"least_angstrom": 2.02, "mean_angstrom": 2.7, "film_atoms": 6, "film_atoms_near_the_least": 3, "near_means_within_angstrom": 0.35}, "Pt–Sr": {"least_angstrom": 3.13, "mean_angstrom": 3.33, "film_atoms": 6, "film_atoms_near_the_least": 4, "near_means_within_angstrom": 0.35}, "Pt–Hf": {"least_angstrom": 2.93, "mean_angstrom": 3.37, "film_atoms": 6, "film_atoms_near_the_least": 2, "near_means_within_angstrom": 0.35}}, "in_the_top_angstrom_of_a_cell_of_the_bare_face": "4 O, 2 Sr and 2 Hf", "area_angstrom2": 47.1, "film_principal_strains": [0.0413, -0.0226], "angle_as_laid_between_film_shortest_in_plane_bond_and_face_shortest_repeat_degrees": 0.0, "k_mesh": [5, 3, 1], "electron_barrier_with_HSE06_edges_eV": 2.67, "ceramic_HSE06_gap_on_its_mesh_eV": 5.88, "barrier_range_over_the_middle_atoms_eV": 0.28, "barrier_definition": "The bulk's HSE06 conduction edge, lined up on the electrostatic potential at the slab's middle atoms, less the slab's r²SCAN+rVV10 Fermi level. The range is the span of those atoms' line-ups. That span is between single sites of a thin, relaxed slab, and isn't the mean's error. In 173 test designs the innermost atoms alone moved the mean by at most about 0.25 eV.", "bulk_HSE06_and_r2SCAN_edges_seconds_on_16_CPUs": 79, "crystals": ["SrHfO₃ is indexed in Pnma, with a = 5.781 Å, b = 8.139 Å, c = 5.754 Å, as DFT relaxed it. It started from the Materials Project's entry mp-3378, which PET-MAD relaxed first."], "structure_relaxed_by_PET_MAD": {"cell_angstrom": [[5.781, 0.0, 0.0], [0.0, 8.139, 0.0], [0.0, 0.0, 29.188]], "elements": ["O", "O", "O", "Sr", "Hf", "Hf", "Sr", "O", "O", "O", "O", "O", "O", "Sr", "Hf", "Hf", "Sr", "O", "O", "O", "O", "O", "O", "Sr", "Hf", "Hf", "Sr", "O", "O", "O", "O", "O", "O", "Sr", "Hf", "Hf", "Sr", "O", "O", "O", "Pt", "Pt", "Pt", "Pt", "Pt", "Pt", "Pt", "Pt", "Pt", "Pt", "Pt", "Pt", "Pt", "Pt", "Pt", "Pt", "Pt", "Pt", "Pt", "Pt", "Pt", "Pt", "Pt", "Pt"], "positions_angstrom": [[3.882, 8.093, 5.5], [3.882, 4.115, 5.5], [0.201, 2.034, 6.038], [2.731, 6.104, 6.349], [5.54, 0.048, 6.476], [5.539, 4.021, 6.476], [2.749, 2.035, 6.189], [0.145, 6.104, 6.472], [1.655, 3.899, 7.608], [1.655, 0.17, 7.608], [4.643, 0.25, 8.194], [4.643, 3.819, 8.194], [3.046, 6.104, 8.876], [0.161, 2.034, 9.342], [2.835, 8.123, 9.261], [2.835, 4.086, 9.261], [5.63, 6.104, 9.324], [2.79, 2.035, 9.632], [1.257, 4.371, 10.546], [1.257, 7.838, 10.546], [4.141, 7.855, 10.942], [4.14, 4.351, 10.943], [5.678, 2.035, 11.841], [2.748, 6.104, 12.163], [5.749, 8.126, 12.204], [5.749, 4.081, 12.204], [3.021, 2.035, 12.154], [0.144, 6.104, 12.563], [1.679, 3.74, 13.402], [1.681, 0.326, 13.401], [4.472, 0.183, 13.825], [4.471, 3.886, 13.824], [2.933, 6.104, 14.704], [5.726, 2.035, 15.042], [2.775, -0.019, 15.095], [2.773, 4.084, 15.095], [5.509, 6.104, 15.054], [3.104, 2.034, 15.515], [0.922, 4.163, 15.878], [0.922, 8.048, 15.876], [3.734, 7.45, 17.761], [3.726, 4.765, 17.759], [3.678, 10.178, 17.626], [6.593, 7.472, 17.81], [6.582, 4.742, 17.809], [6.575, 10.173, 18.058], [5.091, 8.815, 19.781], [5.23, 6.105, 19.742], [5.088, 3.394, 19.779], [2.302, 8.809, 19.796], [2.28, 6.106, 19.746], [2.3, 3.404, 19.795], [3.719, 7.462, 21.725], [3.719, 4.749, 21.725], [3.719, 10.175, 21.725], [6.61, 7.462, 21.725], [6.61, 4.749, 21.725], [6.61, 10.175, 21.725], [5.164, 8.818, 23.688], [5.164, 6.105, 23.688], [5.164, 3.392, 23.688], [2.274, 8.818, 23.688], [2.274, 6.105, 23.688], [2.274, 3.392, 23.688]]}, "structure_relaxed_by_DFT": {"cell_angstrom": [[5.781, 0.0, 0.0], [0.0, 8.139, 0.0], [0.0, 0.0, 29.188]], "elements": ["O", "O", "O", "Sr", "Hf", "Hf", "Sr", "O", "O", "O", "O", "O", "O", "Sr", "Hf", "Hf", "Sr", "O", "O", "O", "O", "O", "O", "Sr", "Hf", "Hf", "Sr", "O", "O", "O", "O", "O", "O", "Sr", "Hf", "Hf", "Sr", "O", "O", "O", "Pt", "Pt", "Pt", "Pt", "Pt", "Pt", "Pt", "Pt", "Pt", "Pt", "Pt", "Pt", "Pt", "Pt", "Pt", "Pt", "Pt", "Pt", "Pt", "Pt", "Pt", "Pt", "Pt", "Pt"], "positions_angstrom": [[3.882, 8.093, 5.5], [3.882, 4.115, 5.5], [0.201, 2.034, 6.038], [2.731, 6.104, 6.349], [5.54, 0.048, 6.476], [5.539, 4.021, 6.476], [2.749, 2.035, 6.189], [0.145, 6.104, 6.472], [1.655, 3.899, 7.608], [1.655, 0.17, 7.608], [4.643, 0.25, 8.194], [4.643, 3.819, 8.194], [3.046, 6.104, 8.876], [0.161, 2.034, 9.342], [2.835, 8.123, 9.261], [2.835, 4.086, 9.261], [5.63, 6.104, 9.324], [2.79, 2.035, 9.632], [1.257, 4.371, 10.546], [1.257, 7.838, 10.546], [4.139, 7.854, 10.936], [4.14, 4.355, 10.936], [5.667, 2.035, 11.836], [2.746, 6.104, 12.145], [5.749, 8.127, 12.187], [5.749, 4.082, 12.187], [3.032, 2.035, 12.143], [0.145, 6.104, 12.555], [1.677, 3.724, 13.383], [1.676, 0.346, 13.383], [4.471, 0.179, 13.813], [4.471, 3.891, 13.813], [2.915, 6.104, 14.681], [5.732, 2.034, 15.011], [2.766, -0.013, 15.061], [2.766, 4.084, 15.061], [5.501, 6.104, 15.027], [3.105, 2.035, 15.501], [0.912, 4.158, 15.835], [0.913, 8.05, 15.836], [3.707, 7.441, 17.751], [3.716, 4.76, 17.752], [3.72, 10.169, 17.641], [6.569, 7.468, 17.767], [6.585, 4.74, 17.767], [6.583, 10.173, 18.027], [5.084, 8.811, 19.731], [5.205, 6.103, 19.707], [5.088, 3.396, 19.733], [2.293, 8.8, 19.746], [2.244, 6.101, 19.71], [2.296, 3.402, 19.746], [3.704, 7.46, 21.638], [3.704, 4.746, 21.638], [3.704, 10.173, 21.638], [6.594, 7.46, 21.638], [6.594, 4.746, 21.638], [6.594, 10.173, 21.638], [5.149, 8.816, 23.601], [5.149, 6.103, 23.601], [5.149, 3.39, 23.601], [2.258, 8.816, 23.601], [2.258, 6.103, 23.601], [2.258, 3.39, 23.601]]}, "run_times": ["search of a film's placings with PET-MAD (64 atoms): 40 s on 16 vCPUs (Intel Xeon).", "r²SCAN+rVV10 relaxation of a slab, 5 runs (24 to 64 atoms): 26 to 176 s each on 16 vCPUs (AMD EPYC, Intel Xeon).", "r²SCAN+rVV10 levels of a slab (64 atoms): 77 s on 16 vCPUs (Intel Xeon)."]}